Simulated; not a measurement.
{"formula": "C7H9Cl2GaN", "space_group": "C2/m", "property": "refractive index and optical absorption", "method": {"name": "r²SCAN+rVV10 by independent particles, moved to HSE06's gap, without excitons, local fields, phonons or spin–orbit coupling", "program": "dft", "known_error": "In our tests on three crystals of molecules or rare-gas atoms the refractive index was 6 to 9% too high, partly because their relaxed cells are denser than the measured ones."}, "notes": ["Local fields, which are strong in a molecule or a molecular ion, would lower the index most along its bonds, and can halve the birefringence.", "The onsets rest on HSE06's gap, which is too narrow in such crystals, and leave out excitons, which lower a real edge and so take back much of that error, or reverse it. In our two tests, that gap lay 0.3 and 0.4 eV above the measured edge of absorption.", "Coordinates of k are in the reciprocal axes of the conventional cell.", "The remaining notes are on the crystal's structure and ground state.", "In a crystal of molecules, the gap in r²SCAN+rVV10 was typically 35 to 45% narrower than by G₀W₀ in our tests."], "caution": "Some of these results are doubtful; see the notes after them.", "values": {"refractive_index_at_long_wavelengths": 1.73, "electronic_permittivity": 2.98, "refractive_index_at_589_nm": 1.76, "refractive_index_at_589_nm_by_polarisation": {"along b": 1.63, "at 6° from a": 1.79, "nearly perpendicular to the ab plane": 1.86}, "birefringence_at_long_wavelengths": 0.2, "birefringence_at_589_nm": 0.228, "abbe_number": 27, "onset_of_direct_absorption_at_1_per_μm_eV": 4.87, "onset_above_band_gap_eV": 0.68, "onset_of_direct_absorption_at_10_per_μm_eV": 4.92, "direct_absorption_at_589_nm_per_μm": 0, "efficiency_of_an_ideal_solar_cell_0.5_μm_thick_by_direct_absorption_percent": 0.0}, "structure": {"cell": {"a": 17.2, "b": 7.188, "c": 8.505, "beta": 116.68}, "sites": [["N", "4i", 0.1328, 0, 0.412], ["H", "4i", 0.098, 0, 0.1452], ["H", "4i", 0.1764, 0, 0.6816], ["H", "4i", 0.1969, 0, 0.023], ["H", "4i", 0.3245, 0, 0.8941], ["H", "4i", 0.3715, 0, 0.4982], ["H", "8j", 0.105, 0.3788, 0.1705], ["H", "8j", 0.2042, 0.3785, 0.8512], ["Ga", "4i", 0.0075, 0, 0.3669], ["C", "4i", 0.1523, 0, 0.276], ["C", "4i", 0.1965, 0, 0.5774], ["C", "4i", 0.2378, 0, 0.3007], ["C", "4i", 0.2569, 0, 0.1457], ["C", "4i", 0.284, 0, 0.6158], ["C", "4i", 0.3037, 0, 0.4735], ["C", "4i", 0.3527, 0, 0.8021], ["Cl", "8j", 0.043, 0.2447, 0.8056]], "relaxed_in": "r²SCAN+rVV10", "starting_structure": "a measured one from the Crystallography Open Database"}, "ground_state": {"method": "r²SCAN+rVV10", "program": "dft", "energy_above_hull_meV_per_atom": 115, "magnetic_order": "none"}, "notes_on_the_results": {"notes": ["Every transition is moved up by 0.83 eV, which makes the least direct gap 4.19 eV, as in HSE06. That is also its band gap.", "The transition across r²SCAN+rVV10's least direct gap, at a point near k = (0, 0.5, 0.5), is weak: its Kane energy 2|p|²/m is 0.01 eV, as a mean over polarisations. The first transition at that point whose mean Kane energy is 1 eV or more lies 0.87 eV higher.", "Direct absorption that is under 1 per μm, but can still matter in a thick piece, begins at the least direct gap of 4.19 eV.", "Some polarisation reaches 1 per μm at 4.31 eV, but from 4.48 to 4.85 eV none does, and only at 4.97 eV do they all. The first polarisation lies at 9° from c and the last at 7° from a, 79° apart. In between, the strongest absorption falls back to 0.00 per μm, at 4.77 eV.", "Up to 11 eV, the mean ε₂, smoothed by 0.1 eV, has 5 peaks, of which the lowest in energy and the most prominent are 3.2 at 5.1 eV, 5.3 at 6.1 eV, 2.8 at 6.9 eV and 2.5 at 8.7 eV.", "A weaker band lies below the main absorption, and the onset at 1 per μm may be either's."]}, "run_times": {"this_property": ["HSE06 single point with band energies (40 atoms, 16 k-points, bands at 5 k-points): 31 s on 16 vCPUs (AMD EPYC).", "r²SCAN+rVV10 single point with independent-particle optics (40 atoms, 48 k-points, 176 bands, k·p interpolation between the k-points): 28 s on 16 vCPUs (AMD EPYC).", "r²SCAN+rVV10 single point with independent-particle optics (40 atoms, 48 k-points, 1 k-point for the optics, 59 empty bands): 27 s on 16 vCPUs (Intel Xeon).", "Together these used 23 vCPU-minutes."]}}